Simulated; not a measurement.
{"material": "amorphous Hf₀.₈Ba₀.₂O₁.₈ on GaN", "family": "amorphous insulators on GaN and silicon carbide", "design": {"channel": "GaN", "host": "Hf", "guest": "Ba", "share": 0.2, "nitrogen": 0}, "what": "one periodic stack of amorphous Hf₀.₈Ba₀.₂O₁.₈ and GaN(0001), with two interfaces", "formula": "Ba7Ga120Hf28H18N120O72", "method": "Quenched from the melt with the learned potential PET-MAD, and partly relaxed in r²SCAN with the channel's inner planes held. The barriers use this stack's line-up, HSE06 edges for the channel, and dielectric-dependent PBE0 edges for the vibrating glass. The channel is two mirrored halves, whose backs are capped with hydrogen and face each other across a gap.", "check_against_measurements": {"summary": "Barriers for holes were compared with 18 photoemission values from three groups, mostly of simple oxides on GaN. A change of insulator within one group's values was 0.63 eV off, against 1.03 eV for predicting no change, but among the metal oxides alone it was hardly better than predicting no change. Barriers for electrons failed the same check (1.6 eV off, no better than no change), and oxynitrides, the interface's own dipole and the other properties are unchecked.", "properties": {"barrier for holes": {"bar": "missed, with an error in a change of 0.63 eV, where 0.5 was allowed and predicting no change gives 1.03", "least_change_taken_as_resolved": "0.65 eV"}}, "failed": {"barrier for electrons": "an error in a change of 1.63 eV, against a bar of 0.50 and 1.60 for predicting no change"}}, "known_limit": "Against 12 measured cases on GaN and SiC, ten of this method's conduction edges were within about 0.8 eV, as often high as low. MgO's was about 3 eV too low, and that of an oxide of Al and Ti 1.5 eV too high. So a change in the barrier for electrons between insulators was no better than predicting none.", "caveats": ["By our own rule, a cell is partly crystallised if its cations' strongest Bragg peak is over half a perfect crystal's. Glassy ones have 0.15 to 0.4 of it, and some lie between.", "The hybrid's gaps of these glasses can miss those of real films by about 2 eV either way. Silica's is 9.9 eV against a measured 8.9 (Afanas'ev and Stesmans, 2000), and MgO's barriers on GaN are 2.3 eV for holes and 0.1 for electrons, against a measured 1.2 and 2.8 (Supardan and colleagues, 2019)."], "against_photoemission": "This very pair wasn't compared. In the check's HfO₂ on GaN, the barrier for holes is 0.31 eV above the median of 2 series of measurements (whose values span 1.3 eV). This design may miss by another amount.", "quench_ps": 13.8, "partly_crystallised": false, "strongest_bragg_peak_of_the_cations": 0.256, "barriers_ev": {"electrons": 1.88, "holes": 1.124}, "r2scan_gap_at_one_k_point_ev": 2.366, "largest_force_left_ev_angstrom": 0.093, "structure_from_learned_potential": {"lattice_angstrom": [[9.567, 5.524, 0.0], [-9.567, 5.524, 0.0], [0.0, 0.0, 45.165]], "sites_fractional": [["Ga", 0.0007, 0.5017, 0.6106], ["Ga", 0.1622, 0.8319, 0.6219], ["Ga", 0.9968, 0.0006, 0.6225], ["Ga", 0.177, 0.3388, 0.624], ["Ga", 0.3335, 0.6663, 0.6189], ["Ga", 0.3393, 0.1657, 0.6252], ["Ga", 0.5015, 0.5006, 0.62], ["Ga", 0.6654, 0.8359, 0.6215], ["Ga", 0.4953, 0.9939, 0.621], ["Ga", 0.6653, 0.331, 0.6229], ["Ga", 0.829, 0.6663, 0.6212], ["Ga", 0.8337, 0.1645, 0.6192], ["N", 0.1674, 0.6689, 0.6054], ["N", 0.3296, 0.9978, 0.6074], ["N", 0.1698, 0.1675, 0.61], ["N", 0.3354, 0.5009, 0.6061], ["N", 0.4982, 0.8323, 0.6059], ["N", 0.5012, 0.3323, 0.6074], ["N", 0.6661, 0.6693, 0.6066], ["N", 0.8341, 0.9996, 0.6057], ["N", 0.664, 0.1647, 0.6077], ["N", 0.8306, 0.4983, 0.607], ["N", 0.997, 0.8327, 0.6076], ["N", 0.006, 0.3355, 0.6071], ["Ga", 0.1696, 0.67, 0.5621], ["Ga", 0.3331, 0.0006, 0.5644], ["Ga", 0.1675, 0.1664, 0.5654], ["Ga", 0.3335, 0.4995, 0.5634], ["Ga", 0.5008, 0.834, 0.5633], ["Ga", 0.4991, 0.3323, 0.5643], ["Ga", 0.6662, 0.6675, 0.5637], ["Ga", 0.8335, 0.9988, 0.5634], ["Ga", 0.6656, 0.1663, 0.5641], ["Ga", 0.8297, 0.4996, 0.5627], ["Ga", 0.9998, 0.8337, 0.5643], ["Ga", 0.0015, 0.3309, 0.5628], ["N", 0.0, 0.5, 0.5496], ["N", 0.1667, 0.8333, 0.5496], ["N", 0.0, 0.0, 0.5496], ["N", 0.1667, 0.3333, 0.5496], ["N", 0.3333, 0.6667, 0.5496], ["N", 0.3333, 0.1667, 0.5496], ["N", 0.5, 0.5, 0.5496], ["N", 0.6667, 0.8333, 0.5496], ["N", 0.5, 0.0, 0.5496], ["N", 0.6667, 0.3333, 0.5496], ["N", 0.8333, 0.6667, 0.5496], ["N", 0.8333, 0.1667, 0.5496], ["Ga", 0.0, 0.5, 0.5062], ["Ga", 0.1667, 0.8333, 0.5062], ["Ga", 0.0, 0.0, 0.5062], ["Ga", 0.1667, 0.3333, 0.5062], ["Ga", 0.3333, 0.6667, 0.5062], ["Ga", 0.3333, 0.1667, 0.5062], ["Ga", 0.5, 0.5, 0.5062], ["Ga", 0.6667, 0.8333, 0.5062], ["Ga", 0.5, 0.0, 0.5062], ["Ga", 0.6667, 0.3333, 0.5062], ["Ga", 0.8333, 0.6667, 0.5062], ["Ga", 0.8333, 0.1667, 0.5062], ["N", 0.1667, 0.6667, 0.492], ["N", 0.3333, 1.0, 0.492], ["N", 0.1667, 0.1667, 0.492], ["N", 0.3333, 0.5, 0.492], ["N", 0.5, 0.8333, 0.492], ["N", 0.5, 0.3333, 0.492], ["N", 0.6667, 0.6667, 0.492], ["N", 0.8333, 1.0, 0.492], ["N", 0.6667, 0.1667, 0.492], ["N", 0.8333, 0.5, 0.492], ["N", 0.0, 0.8333, 0.492], ["N", 1.0, 0.3333, 0.492], ["Ga", 0.1667, 0.6667, 0.4487], ["Ga", 0.3333, 1.0, 0.4487], ["Ga", 0.1667, 0.1667, 0.4487], ["Ga", 0.3333, 0.5, 0.4487], ["Ga", 0.5, 0.8333, 0.4487], ["Ga", 0.5, 0.3333, 0.4487], ["Ga", 0.6667, 0.6667, 0.4487], ["Ga", 0.8333, 1.0, 0.4487], ["Ga", 0.6667, 0.1667, 0.4487], ["Ga", 0.8333, 0.5, 0.4487], ["Ga", 0.0, 0.8333, 0.4487], ["Ga", 1.0, 0.3333, 0.4487], ["N", 0.0, 0.5, 0.4345], ["N", 0.1667, 0.8333, 0.4345], ["N", 0.0, 0.0, 0.4345], ["N", 0.1667, 0.3333, 0.4345], ["N", 0.3333, 0.6667, 0.4345], ["N", 0.3333, 0.1667, 0.4345], ["N", 0.5, 0.5, 0.4345], ["N", 0.6667, 0.8333, 0.4345], ["N", 0.5, 0.0, 0.4345], ["N", 0.6667, 0.3333, 0.4345], ["N", 0.8333, 0.6667, 0.4345], ["N", 0.8333, 0.1667, 0.4345], ["Ga", 0.0, 0.5, 0.3912], ["Ga", 0.1667, 0.8333, 0.3912], ["Ga", 0.0, 0.0, 0.3912], ["Ga", 0.1667, 0.3333, 0.3912], ["Ga", 0.3333, 0.6667, 0.3912], ["Ga", 0.3333, 0.1667, 0.3912], ["Ga", 0.5, 0.5, 0.3912], ["Ga", 0.6667, 0.8333, 0.3912], ["Ga", 0.5, 0.0, 0.3912], ["Ga", 0.6667, 0.3333, 0.3912], ["Ga", 0.8333, 0.6667, 0.3912], ["Ga", 0.8333, 0.1667, 0.3912], ["N", 0.1667, 0.6667, 0.377], ["N", 0.3333, 1.0, 0.377], ["N", 0.1667, 0.1667, 0.377], ["N", 0.3333, 0.5, 0.377], ["N", 0.5, 0.8333, 0.377], ["N", 0.5, 0.3333, 0.377], ["N", 0.6667, 0.6667, 0.377], ["N", 0.8333, 1.0, 0.377], ["N", 0.6667, 0.1667, 0.377], ["N", 0.8333, 0.5, 0.377], ["N", 0.0, 0.8333, 0.377], ["N", 1.0, 0.3333, 0.377], ["H", 0.3333, 1.0, 0.3545], ["H", 0.1667, 0.1667, 0.3545], ["H", 0.3333, 0.5, 0.3545], ["H", 0.5, 0.8333, 0.3545], ["H", 0.6667, 0.6667, 0.3545], ["H", 0.6667, 0.1667, 0.3545], ["H", 0.8333, 0.5, 0.3545], ["H", 0.0, 0.8333, 0.3545], ["H", 1.0, 0.3333, 0.3545], ["Ga", 0.9972, 0.498, 0.9998], ["Ga", 0.1658, 0.8339, 0.0009], ["Ga", 0.0021, 0.997, 0.0015], ["Ga", 0.1686, 0.33, 0.0008], ["Ga", 0.3278, 0.6612, 0.9971], ["Ga", 0.335, 0.1667, 0.0028], ["Ga", 0.5041, 0.4998, 0.9991], ["Ga", 0.6724, 0.8383, 0.9969], ["Ga", 0.498, 0.9992, 0.9992], ["Ga", 0.6648, 0.3303, 0.0022], ["Ga", 0.8317, 0.6653, 0.0014], ["Ga", 0.8335, 0.1676, 0.0019], ["N", 0.1659, 0.666, 0.0135], ["N", 0.3341, 0.9986, 0.015], ["N", 0.1663, 0.1641, 0.0152], ["N", 0.3362, 0.5001, 0.0133], ["N", 0.4986, 0.8302, 0.0111], ["N", 0.5014, 0.3346, 0.0154], ["N", 0.666, 0.6697, 0.0133], ["N", 0.8353, 0.0008, 0.0144], ["N", 0.6645, 0.1633, 0.0148], ["N", 0.8319, 0.4982, 0.0147], ["N", 0.998, 0.8298, 0.0153], ["N", 0.0023, 0.333, 0.0145], ["Ga", 0.1671, 0.6666, 0.0569], ["Ga", 0.3339, 0.9997, 0.0579], ["Ga", 0.1663, 0.1665, 0.0581], ["Ga", 0.3342, 0.5007, 0.0568], ["Ga", 0.4998, 0.8325, 0.0559], ["Ga", 0.5004, 0.3343, 0.0581], ["Ga", 0.6663, 0.6675, 0.0569], ["Ga", 0.8331, 0.9994, 0.0574], ["Ga", 0.6661, 0.1659, 0.0579], ["Ga", 0.8337, 0.4999, 0.0578], ["Ga", 0.0, 0.8329, 0.058], ["Ga", 0.0006, 0.3336, 0.0576], ["N", 0.0, 0.5, 0.0717], ["N", 0.1667, 0.8333, 0.0717], ["N", 0.0, 0.0, 0.0717], ["N", 0.1667, 0.3333, 0.0717], ["N", 0.3333, 0.6667, 0.0717], ["N", 0.3333, 0.1667, 0.0717], ["N", 0.5, 0.5, 0.0717], ["N", 0.6667, 0.8333, 0.0717], ["N", 0.5, 0.0, 0.0717], ["N", 0.6667, 0.3333, 0.0717], ["N", 0.8333, 0.6667, 0.0717], ["N", 0.8333, 0.1667, 0.0717], ["Ga", 0.0, 0.5, 0.115], ["Ga", 0.1667, 0.8333, 0.115], ["Ga", 0.0, 0.0, 0.115], ["Ga", 0.1667, 0.3333, 0.115], ["Ga", 0.3333, 0.6667, 0.115], ["Ga", 0.3333, 0.1667, 0.115], ["Ga", 0.5, 0.5, 0.115], ["Ga", 0.6667, 0.8333, 0.115], ["Ga", 0.5, 0.0, 0.115], ["Ga", 0.6667, 0.3333, 0.115], ["Ga", 0.8333, 0.6667, 0.115], ["Ga", 0.8333, 0.1667, 0.115], ["N", 0.1667, 0.6667, 0.1292], ["N", 0.3333, 1.0, 0.1292], ["N", 0.1667, 0.1667, 0.1292], ["N", 0.3333, 0.5, 0.1292], ["N", 0.5, 0.8333, 0.1292], ["N", 0.5, 0.3333, 0.1292], ["N", 0.6667, 0.6667, 0.1292], ["N", 0.8333, 1.0, 0.1292], ["N", 0.6667, 0.1667, 0.1292], ["N", 0.8333, 0.5, 0.1292], ["N", 0.0, 0.8333, 0.1292], ["N", 1.0, 0.3333, 0.1292], ["Ga", 0.1667, 0.6667, 0.1725], ["Ga", 0.3333, 1.0, 0.1725], ["Ga", 0.1667, 0.1667, 0.1725], ["Ga", 0.3333, 0.5, 0.1725], ["Ga", 0.5, 0.8333, 0.1725], ["Ga", 0.5, 0.3333, 0.1725], ["Ga", 0.6667, 0.6667, 0.1725], ["Ga", 0.8333, 1.0, 0.1725], ["Ga", 0.6667, 0.1667, 0.1725], ["Ga", 0.8333, 0.5, 0.1725], ["Ga", 0.0, 0.8333, 0.1725], ["Ga", 1.0, 0.3333, 0.1725], ["N", 0.0, 0.5, 0.1867], ["N", 0.1667, 0.8333, 0.1867], ["N", 0.0, 0.0, 0.1867], ["N", 0.1667, 0.3333, 0.1867], ["N", 0.3333, 0.6667, 0.1867], ["N", 0.3333, 0.1667, 0.1867], ["N", 0.5, 0.5, 0.1867], ["N", 0.6667, 0.8333, 0.1867], ["N", 0.5, 0.0, 0.1867], ["N", 0.6667, 0.3333, 0.1867], ["N", 0.8333, 0.6667, 0.1867], ["N", 0.8333, 0.1667, 0.1867], ["Ga", 0.0, 0.5, 0.23], ["Ga", 0.1667, 0.8333, 0.23], ["Ga", 0.0, 0.0, 0.23], ["Ga", 0.1667, 0.3333, 0.23], ["Ga", 0.3333, 0.6667, 0.23], ["Ga", 0.3333, 0.1667, 0.23], ["Ga", 0.5, 0.5, 0.23], ["Ga", 0.6667, 0.8333, 0.23], ["Ga", 0.5, 0.0, 0.23], ["Ga", 0.6667, 0.3333, 0.23], ["Ga", 0.8333, 0.6667, 0.23], ["Ga", 0.8333, 0.1667, 0.23], ["N", 0.1667, 0.6667, 0.2442], ["N", 0.3333, 1.0, 0.2442], ["N", 0.1667, 0.1667, 0.2442], ["N", 0.3333, 0.5, 0.2442], ["N", 0.5, 0.8333, 0.2442], ["N", 0.5, 0.3333, 0.2442], ["N", 0.6667, 0.6667, 0.2442], ["N", 0.8333, 1.0, 0.2442], ["N", 0.6667, 0.1667, 0.2442], ["N", 0.8333, 0.5, 0.2442], ["N", 0.0, 0.8333, 0.2442], ["N", 1.0, 0.3333, 0.2442], ["H", 0.3333, 1.0, 0.2668], ["H", 0.1667, 0.1667, 0.2668], ["H", 0.3333, 0.5, 0.2668], ["H", 0.5, 0.8333, 0.2668], ["H", 0.6667, 0.6667, 0.2668], ["H", 0.6667, 0.1667, 0.2668], ["H", 0.8333, 0.5, 0.2668], ["H", 0.0, 0.8333, 0.2668], ["H", 1.0, 0.3333, 0.2668], ["O", 0.6673, 0.3233, 0.9606], ["O", 0.8101, 0.6178, 0.7166], ["O", 0.7031, 0.8703, 0.9564], ["O", 0.543, 0.4285, 0.9062], ["O", 0.3107, 0.8212, 0.7695], ["O", 0.7625, 0.3466, 0.9079], ["O", 0.2978, 0.6303, 0.9561], ["Hf", 0.5017, 0.117, 0.8622], ["Ba", 0.641, 0.7359, 0.7534], ["O", 0.8598, 0.1781, 0.6587], ["Hf", 0.5486, 0.4626, 0.8618], ["Hf", 0.927, 0.5804, 0.7457], ["Hf", 0.9007, 0.4935, 0.8763], ["O", 0.9969, 0.9825, 0.9605], ["O", 0.7423, 0.012, 0.7715], ["O", 0.9909, 0.2271, 0.9082], ["O", 0.8608, 0.7989, 0.8222], ["O", 0.6687, 0.3354, 0.6642], ["O", 0.8021, 0.87, 0.7113], ["O", 0.2619, 0.0917, 0.76], ["O", 0.0126, 0.7834, 0.7653], ["Hf", 0.9222, 0.8168, 0.6899], ["O", 0.6215, 0.6836, 0.873], ["Hf", 0.9581, 0.7035, 0.8075], ["O", 0.34, 0.1779, 0.9622], ["O", 0.9146, 0.9167, 0.9066], ["O", 0.4592, 0.2585, 0.8479], ["Hf", 0.9871, 0.8141, 0.9323], ["Hf", 0.2081, 0.9092, 0.7462], ["O", 0.2818, 0.4437, 0.9087], ["Hf", 0.3065, 0.8176, 0.6858], ["O", 0.5275, 0.831, 0.8193], ["O", 0.0096, 0.2853, 0.7779], ["O", 0.6821, 0.1345, 0.8525], ["O", 0.7941, 0.9942, 0.8368], ["O", 0.3741, 0.1667, 0.665], ["O", 0.1832, 0.3296, 0.9596], ["Hf", 0.7106, 0.4854, 0.9335], ["Hf", 0.6747, 0.0512, 0.8096], ["Hf", 0.2512, 0.6245, 0.7475], ["Hf", 0.1563, 0.3879, 0.87], ["O", 0.1425, 0.7939, 0.6618], ["O", 0.969, 0.9821, 0.6632], ["O", 0.3097, 0.313, 0.7939], ["O", 0.4961, 0.1006, 0.9065], ["O", 0.3557, 0.9241, 0.8572], ["O", 0.8139, 0.5372, 0.7825], ["O", 0.164, 0.8647, 0.9609], ["Hf", 0.5277, 0.1516, 0.6904], ["O", 0.2156, 0.4647, 0.7191], ["O", 0.0585, 0.19, 0.8546], ["Hf", 0.9782, 0.4098, 0.8069], ["O", 0.5225, 0.4831, 0.9583], ["O", 0.9464, 0.1647, 0.7175], ["O", 0.8704, 0.3853, 0.7333], ["Hf", 0.8778, 0.0364, 0.9355], ["O", 0.368, 0.9847, 0.7138], ["Ba", 0.5196, 0.286, 0.7787], ["Hf", 0.8446, 0.201, 0.7487], ["O", 0.4674, 0.9746, 0.6618], ["O", 0.5024, 0.5049, 0.6607], ["O", 0.8302, 0.6578, 0.96], ["O", 0.8862, 0.6248, 0.9077], ["Hf", 0.6369, 0.4868, 0.6905], ["O", 0.0724, 0.563, 0.7759], ["O", 0.2873, 0.1652, 0.9085], ["Hf", 0.6743, 0.774, 0.8354], ["O", 0.9919, 0.4791, 0.9597], ["O", 0.1589, 0.886, 0.9075], ["O", 0.9329, 0.3362, 0.8548], ["O", 0.1315, 0.6887, 0.7206], ["O", 0.3192, 0.6661, 0.6599], ["Hf", 0.6714, 0.1677, 0.9339], ["O", 0.9896, 0.5773, 0.835], ["O", 0.2078, 0.3761, 0.664], ["O", 0.4895, 0.0548, 0.808], ["Ba", 0.0693, 0.0986, 0.7915], ["O", 0.0914, 0.9216, 0.7131], ["Hf", 0.3701, 0.5503, 0.6885], ["Ba", 0.1328, 0.0042, 0.8641], ["O", 0.661, 0.8684, 0.6604], ["O", 0.7224, 0.0398, 0.9069], ["Ba", 0.9966, 0.4107, 0.6838], ["O", 0.5175, 0.5441, 0.7147], ["Hf", 0.3178, 0.0258, 0.9335], ["Hf", 0.7835, 0.0211, 0.6878], ["O", 0.8186, 0.1608, 0.9606], ["O", 0.4932, 0.0211, 0.9578], ["Hf", 0.3494, 0.3351, 0.9333], ["O", 0.3516, 0.4424, 0.8548], ["O", 0.3807, 0.607, 0.7748], ["O", 0.7745, 0.2537, 0.7945], ["O", 0.8062, 0.6458, 0.6617], ["Ba", 0.5098, 0.7483, 0.9182], ["Hf", 0.3406, 0.8603, 0.8143], ["Hf", 0.1332, 0.4653, 0.9366], ["O", 0.1698, 0.4704, 0.8266], ["Ba", 0.2019, 0.1877, 0.7046], ["O", 0.5508, 0.3097, 0.7164], ["Hf", 0.8597, 0.14, 0.8708], ["Hf", 0.3506, 0.485, 0.8098], ["O", 0.7343, 0.4824, 0.8563], ["O", 0.6784, 0.1041, 0.71], ["O", 0.3971, 0.7286, 0.7138], ["O", 0.0942, 0.5149, 0.8948], ["O", 0.566, 0.5775, 0.8172], ["O", 0.1586, 0.8602, 0.8158]]}, "structure_after_r2scan": {"lattice_angstrom": [[9.567, 5.524, 0.0], [-9.567, 5.524, 0.0], [0.0, 0.0, 45.165]], "sites_fractional": [["Ga", 0.0005, 0.5019, 0.6111], ["Ga", 0.1618, 0.8325, 0.622], ["Ga", 0.9964, 0.0, 0.6227], ["Ga", 0.1778, 0.339, 0.6242], ["Ga", 0.333, 0.6664, 0.6192], ["Ga", 0.3385, 0.1656, 0.6252], ["Ga", 0.5018, 0.5005, 0.6205], ["Ga", 0.6651, 0.836, 0.6217], ["Ga", 0.495, 0.9942, 0.6213], ["Ga", 0.6644, 0.3307, 0.6232], ["Ga", 0.8288, 0.6663, 0.6216], ["Ga", 0.8334, 0.1642, 0.6198], ["N", 0.1671, 0.6693, 0.6055], ["N", 0.3296, 0.9979, 0.6074], ["N", 0.1694, 0.1673, 0.6099], ["N", 0.336, 0.5016, 0.6063], ["N", 0.4979, 0.8325, 0.606], ["N", 0.501, 0.3324, 0.6075], ["N", 0.6661, 0.6693, 0.6068], ["N", 0.8339, 0.9998, 0.606], ["N", 0.6642, 0.1648, 0.6079], ["N", 0.83, 0.4982, 0.6072], ["N", 0.9965, 0.8325, 0.6076], ["N", 0.0058, 0.3353, 0.6074], ["Ga", 0.1695, 0.6701, 0.5623], ["Ga", 0.333, 0.0006, 0.5645], ["Ga", 0.1677, 0.1664, 0.5656], ["Ga", 0.3337, 0.4997, 0.5637], ["Ga", 0.5007, 0.834, 0.5635], ["Ga", 0.4992, 0.3324, 0.5645], ["Ga", 0.6662, 0.6675, 0.564], ["Ga", 0.8335, 0.9988, 0.5637], ["Ga", 0.6655, 0.1662, 0.5644], ["Ga", 0.8296, 0.4997, 0.563], ["Ga", 0.9996, 0.8338, 0.5644], ["Ga", 0.0015, 0.3309, 0.5632], ["N", 0.0, 0.5, 0.5496], ["N", 0.1667, 0.8333, 0.5496], ["N", 0.0, 0.0, 0.5496], ["N", 0.1667, 0.3333, 0.5496], ["N", 0.3333, 0.6667, 0.5496], ["N", 0.3333, 0.1667, 0.5496], ["N", 0.5, 0.5, 0.5496], ["N", 0.6667, 0.8333, 0.5496], ["N", 0.5, 0.0, 0.5496], ["N", 0.6667, 0.3333, 0.5496], ["N", 0.8333, 0.6667, 0.5496], ["N", 0.8333, 0.1667, 0.5496], ["Ga", 0.0, 0.5, 0.5062], ["Ga", 0.1667, 0.8333, 0.5062], ["Ga", 0.0, 0.0, 0.5062], ["Ga", 0.1667, 0.3333, 0.5062], ["Ga", 0.3333, 0.6667, 0.5062], ["Ga", 0.3333, 0.1667, 0.5062], ["Ga", 0.5, 0.5, 0.5062], ["Ga", 0.6667, 0.8333, 0.5062], ["Ga", 0.5, 0.0, 0.5062], ["Ga", 0.6667, 0.3333, 0.5062], ["Ga", 0.8333, 0.6667, 0.5062], ["Ga", 0.8333, 0.1667, 0.5062], ["N", 0.1667, 0.6667, 0.492], ["N", 0.3333, 1.0, 0.492], ["N", 0.1667, 0.1667, 0.492], ["N", 0.3333, 0.5, 0.492], ["N", 0.5, 0.8333, 0.492], ["N", 0.5, 0.3333, 0.492], ["N", 0.6667, 0.6667, 0.492], ["N", 0.8333, 1.0, 0.492], ["N", 0.6667, 0.1667, 0.492], ["N", 0.8333, 0.5, 0.492], ["N", 0.0, 0.8333, 0.492], ["N", 1.0, 0.3333, 0.492], ["Ga", 0.1667, 0.6667, 0.4487], ["Ga", 0.3333, 1.0, 0.4487], ["Ga", 0.1667, 0.1667, 0.4487], ["Ga", 0.3333, 0.5, 0.4487], ["Ga", 0.5, 0.8333, 0.4487], ["Ga", 0.5, 0.3333, 0.4487], ["Ga", 0.6667, 0.6667, 0.4487], ["Ga", 0.8333, 1.0, 0.4487], ["Ga", 0.6667, 0.1667, 0.4487], ["Ga", 0.8333, 0.5, 0.4487], ["Ga", 0.0, 0.8333, 0.4487], ["Ga", 1.0, 0.3333, 0.4487], ["N", 0.0, 0.5, 0.4345], ["N", 0.1667, 0.8333, 0.4345], ["N", 0.0, 0.0, 0.4345], ["N", 0.1667, 0.3333, 0.4345], ["N", 0.3333, 0.6667, 0.4345], ["N", 0.3333, 0.1667, 0.4345], ["N", 0.5, 0.5, 0.4345], ["N", 0.6667, 0.8333, 0.4345], ["N", 0.5, 0.0, 0.4345], ["N", 0.6667, 0.3333, 0.4345], ["N", 0.8333, 0.6667, 0.4345], ["N", 0.8333, 0.1667, 0.4345], ["Ga", 0.0, 0.5, 0.3912], ["Ga", 0.1667, 0.8333, 0.3912], ["Ga", 0.0, 0.0, 0.3912], ["Ga", 0.1667, 0.3333, 0.3912], ["Ga", 0.3333, 0.6667, 0.3912], ["Ga", 0.3333, 0.1667, 0.3912], ["Ga", 0.5, 0.5, 0.3912], ["Ga", 0.6667, 0.8333, 0.3912], ["Ga", 0.5, 0.0, 0.3912], ["Ga", 0.6667, 0.3333, 0.3912], ["Ga", 0.8333, 0.6667, 0.3912], ["Ga", 0.8333, 0.1667, 0.3912], ["N", 0.1667, 0.6667, 0.377], ["N", 0.3333, 1.0, 0.377], ["N", 0.1667, 0.1667, 0.377], ["N", 0.3333, 0.5, 0.377], ["N", 0.5, 0.8333, 0.377], ["N", 0.5, 0.3333, 0.377], ["N", 0.6667, 0.6667, 0.377], ["N", 0.8333, 1.0, 0.377], ["N", 0.6667, 0.1667, 0.377], ["N", 0.8333, 0.5, 0.377], ["N", 0.0, 0.8333, 0.377], ["N", 1.0, 0.3333, 0.377], ["H", 0.3333, 1.0, 0.3545], ["H", 0.1667, 0.1667, 0.3545], ["H", 0.3333, 0.5, 0.3545], ["H", 0.5, 0.8333, 0.3545], ["H", 0.6667, 0.6667, 0.3545], ["H", 0.6667, 0.1667, 0.3545], ["H", 0.8333, 0.5, 0.3545], ["H", 0.0, 0.8333, 0.3545], ["H", 1.0, 0.3333, 0.3545], ["Ga", 0.9979, 0.4993, 0.9996], ["Ga", 0.1667, 0.8358, 0.0009], ["Ga", 0.0019, 0.9983, 0.0015], ["Ga", 0.169, 0.331, 0.0005], ["Ga", 0.327, 0.6611, 0.9969], ["Ga", 0.3356, 0.1685, 0.0025], ["Ga", 0.5042, 0.5011, 0.9991], ["Ga", 0.6726, 0.8394, 0.9969], ["Ga", 0.4985, 0.0006, 0.9989], ["Ga", 0.6655, 0.332, 0.0018], ["Ga", 0.8323, 0.6665, 0.0014], ["Ga", 0.8339, 0.1688, 0.0016], ["N", 0.1662, 0.6673, 0.0135], ["N", 0.3352, 0.0008, 0.015], ["N", 0.1669, 0.1654, 0.0151], ["N", 0.3362, 0.5006, 0.0133], ["N", 0.4985, 0.8311, 0.011], ["N", 0.5022, 0.3359, 0.0153], ["N", 0.6667, 0.6709, 0.0134], ["N", 0.8352, 0.0019, 0.0144], ["N", 0.665, 0.165, 0.0147], ["N", 0.8324, 0.4993, 0.0146], ["N", 0.9985, 0.8312, 0.0153], ["N", 0.0029, 0.3341, 0.0143], ["Ga", 0.1671, 0.6667, 0.0568], ["Ga", 0.334, 0.9999, 0.0577], ["Ga", 0.1664, 0.1667, 0.0579], ["Ga", 0.3342, 0.5007, 0.0567], ["Ga", 0.4997, 0.8325, 0.0558], ["Ga", 0.5005, 0.3344, 0.0579], ["Ga", 0.6663, 0.6676, 0.0568], ["Ga", 0.833, 0.9996, 0.0574], ["Ga", 0.6659, 0.166, 0.0577], ["Ga", 0.8337, 0.5001, 0.0576], ["Ga", 0.9999, 0.833, 0.058], ["Ga", 0.0007, 0.3336, 0.0574], ["N", 0.0, 0.5, 0.0717], ["N", 0.1667, 0.8333, 0.0717], ["N", 0.0, 0.0, 0.0717], ["N", 0.1667, 0.3333, 0.0717], ["N", 0.3333, 0.6667, 0.0717], ["N", 0.3333, 0.1667, 0.0717], ["N", 0.5, 0.5, 0.0717], ["N", 0.6667, 0.8333, 0.0717], ["N", 0.5, 0.0, 0.0717], ["N", 0.6667, 0.3333, 0.0717], ["N", 0.8333, 0.6667, 0.0717], ["N", 0.8333, 0.1667, 0.0717], ["Ga", 0.0, 0.5, 0.115], ["Ga", 0.1667, 0.8333, 0.115], ["Ga", 0.0, 0.0, 0.115], ["Ga", 0.1667, 0.3333, 0.115], ["Ga", 0.3333, 0.6667, 0.115], ["Ga", 0.3333, 0.1667, 0.115], ["Ga", 0.5, 0.5, 0.115], ["Ga", 0.6667, 0.8333, 0.115], ["Ga", 0.5, 0.0, 0.115], ["Ga", 0.6667, 0.3333, 0.115], ["Ga", 0.8333, 0.6667, 0.115], ["Ga", 0.8333, 0.1667, 0.115], ["N", 0.1667, 0.6667, 0.1292], ["N", 0.3333, 1.0, 0.1292], ["N", 0.1667, 0.1667, 0.1292], ["N", 0.3333, 0.5, 0.1292], ["N", 0.5, 0.8333, 0.1292], ["N", 0.5, 0.3333, 0.1292], ["N", 0.6667, 0.6667, 0.1292], ["N", 0.8333, 1.0, 0.1292], ["N", 0.6667, 0.1667, 0.1292], ["N", 0.8333, 0.5, 0.1292], ["N", 0.0, 0.8333, 0.1292], ["N", 1.0, 0.3333, 0.1292], ["Ga", 0.1667, 0.6667, 0.1725], ["Ga", 0.3333, 1.0, 0.1725], ["Ga", 0.1667, 0.1667, 0.1725], ["Ga", 0.3333, 0.5, 0.1725], ["Ga", 0.5, 0.8333, 0.1725], ["Ga", 0.5, 0.3333, 0.1725], ["Ga", 0.6667, 0.6667, 0.1725], ["Ga", 0.8333, 1.0, 0.1725], ["Ga", 0.6667, 0.1667, 0.1725], ["Ga", 0.8333, 0.5, 0.1725], ["Ga", 0.0, 0.8333, 0.1725], ["Ga", 1.0, 0.3333, 0.1725], ["N", 0.0, 0.5, 0.1867], ["N", 0.1667, 0.8333, 0.1867], ["N", 0.0, 0.0, 0.1867], ["N", 0.1667, 0.3333, 0.1867], ["N", 0.3333, 0.6667, 0.1867], ["N", 0.3333, 0.1667, 0.1867], ["N", 0.5, 0.5, 0.1867], ["N", 0.6667, 0.8333, 0.1867], ["N", 0.5, 0.0, 0.1867], ["N", 0.6667, 0.3333, 0.1867], ["N", 0.8333, 0.6667, 0.1867], ["N", 0.8333, 0.1667, 0.1867], ["Ga", 0.0, 0.5, 0.23], ["Ga", 0.1667, 0.8333, 0.23], ["Ga", 0.0, 0.0, 0.23], ["Ga", 0.1667, 0.3333, 0.23], ["Ga", 0.3333, 0.6667, 0.23], ["Ga", 0.3333, 0.1667, 0.23], ["Ga", 0.5, 0.5, 0.23], ["Ga", 0.6667, 0.8333, 0.23], ["Ga", 0.5, 0.0, 0.23], ["Ga", 0.6667, 0.3333, 0.23], ["Ga", 0.8333, 0.6667, 0.23], ["Ga", 0.8333, 0.1667, 0.23], ["N", 0.1667, 0.6667, 0.2442], ["N", 0.3333, 1.0, 0.2442], ["N", 0.1667, 0.1667, 0.2442], ["N", 0.3333, 0.5, 0.2442], ["N", 0.5, 0.8333, 0.2442], ["N", 0.5, 0.3333, 0.2442], ["N", 0.6667, 0.6667, 0.2442], ["N", 0.8333, 1.0, 0.2442], ["N", 0.6667, 0.1667, 0.2442], ["N", 0.8333, 0.5, 0.2442], ["N", 0.0, 0.8333, 0.2442], ["N", 1.0, 0.3333, 0.2442], ["H", 0.3333, 1.0, 0.2668], ["H", 0.1667, 0.1667, 0.2668], ["H", 0.3333, 0.5, 0.2668], ["H", 0.5, 0.8333, 0.2668], ["H", 0.6667, 0.6667, 0.2668], ["H", 0.6667, 0.1667, 0.2668], ["H", 0.8333, 0.5, 0.2668], ["H", 0.0, 0.8333, 0.2668], ["H", 1.0, 0.3333, 0.2668], ["O", 0.668, 0.3272, 0.9603], ["O", 0.8159, 0.6168, 0.7178], ["O", 0.7023, 0.8714, 0.9564], ["O", 0.5455, 0.436, 0.9056], ["O", 0.3101, 0.8257, 0.7707], ["O", 0.7642, 0.353, 0.9075], ["O", 0.2947, 0.6264, 0.9562], ["Hf", 0.4972, 0.1225, 0.8621], ["Ba", 0.6552, 0.7401, 0.7549], ["O", 0.8572, 0.1745, 0.6593], ["Hf", 0.5524, 0.4721, 0.8611], ["Hf", 0.9431, 0.5822, 0.7456], ["Hf", 0.9059, 0.5046, 0.876], ["O", 0.9951, 0.985, 0.9606], ["O", 0.7295, 0.0069, 0.772], ["O", 0.9868, 0.2353, 0.9087], ["O", 0.8513, 0.8032, 0.8193], ["O", 0.6669, 0.3345, 0.6645], ["O", 0.8024, 0.8692, 0.7111], ["O", 0.2604, 0.0953, 0.7608], ["O", 0.0098, 0.7781, 0.7658], ["Hf", 0.9245, 0.8174, 0.6902], ["O", 0.6222, 0.6918, 0.873], ["Hf", 0.961, 0.7145, 0.8089], ["O", 0.3426, 0.1829, 0.962], ["O", 0.9172, 0.9212, 0.9066], ["O", 0.4634, 0.2696, 0.8472], ["Hf", 0.9889, 0.818, 0.9326], ["Hf", 0.2085, 0.9139, 0.7472], ["O", 0.2807, 0.4461, 0.9082], ["Hf", 0.305, 0.8193, 0.686], ["O", 0.518, 0.8334, 0.8213], ["O", 0.9925, 0.2809, 0.7796], ["O", 0.6768, 0.1386, 0.853], ["O", 0.7915, 0.0013, 0.8369], ["O", 0.371, 0.166, 0.665], ["O", 0.1817, 0.3282, 0.9593], ["Hf", 0.7125, 0.4896, 0.933], ["Hf", 0.6674, 0.0537, 0.8101], ["Hf", 0.2666, 0.635, 0.7475], ["Hf", 0.157, 0.3983, 0.8684], ["O", 0.1415, 0.7989, 0.662], ["O", 0.9716, 0.9814, 0.6633], ["O", 0.3066, 0.3223, 0.7938], ["O", 0.4981, 0.107, 0.9063], ["O", 0.3471, 0.9296, 0.8582], ["O", 0.8509, 0.5246, 0.7868], ["O", 0.166, 0.8698, 0.9613], ["Hf", 0.5245, 0.153, 0.6907], ["O", 0.2271, 0.471, 0.7194], ["O", 0.0568, 0.1979, 0.8547], ["Hf", 0.9651, 0.4185, 0.8053], ["O", 0.5223, 0.487, 0.9582], ["O", 0.9399, 0.1621, 0.7187], ["O", 0.8673, 0.3838, 0.7331], ["Hf", 0.8758, 0.0377, 0.9353], ["O", 0.3644, 0.9861, 0.7141], ["Ba", 0.513, 0.2857, 0.7802], ["Hf", 0.8326, 0.1971, 0.7493], ["O", 0.4672, 0.9761, 0.6619], ["O", 0.5055, 0.5052, 0.661], ["O", 0.8315, 0.66, 0.9602], ["O", 0.8881, 0.6314, 0.9077], ["Hf", 0.6411, 0.4898, 0.6914], ["O", 0.0883, 0.5564, 0.7729], ["O", 0.2912, 0.1703, 0.908], ["Hf", 0.6693, 0.7811, 0.8355], ["O", 0.9911, 0.4796, 0.9596], ["O", 0.1604, 0.8904, 0.9079], ["O", 0.9285, 0.3438, 0.8533], ["O", 0.1355, 0.6903, 0.7203], ["O", 0.3146, 0.6656, 0.6598], ["Hf", 0.6729, 0.173, 0.9334], ["O", 0.0073, 0.6004, 0.8369], ["O", 0.2115, 0.3771, 0.664], ["O", 0.4815, 0.0572, 0.8095], ["Ba", 0.0665, 0.1071, 0.7931], ["O", 0.0897, 0.9221, 0.7143], ["Hf", 0.3782, 0.5576, 0.6886], ["Ba", 0.1298, 0.0108, 0.8653], ["O", 0.6592, 0.8651, 0.6607], ["O", 0.7223, 0.0428, 0.9068], ["Ba", 0.003, 0.4058, 0.685], ["O", 0.5271, 0.5539, 0.7149], ["Hf", 0.3202, 0.0305, 0.9335], ["Hf", 0.7778, 0.0184, 0.6885], ["O", 0.8177, 0.1623, 0.9606], ["O", 0.4941, 0.0239, 0.9577], ["Hf", 0.3509, 0.3399, 0.9328], ["O", 0.3532, 0.4522, 0.8544], ["O", 0.3965, 0.619, 0.7743], ["O", 0.7587, 0.25, 0.7933], ["O", 0.8078, 0.6465, 0.662], ["Ba", 0.506, 0.747, 0.9187], ["Hf", 0.3341, 0.8625, 0.816], ["Hf", 0.128, 0.4607, 0.9358], ["O", 0.168, 0.48, 0.8256], ["Ba", 0.2013, 0.189, 0.7051], ["O", 0.5473, 0.3104, 0.7166], ["Hf", 0.858, 0.1496, 0.8706], ["Hf", 0.3495, 0.4946, 0.8098], ["O", 0.7413, 0.4977, 0.8554], ["O", 0.6726, 0.102, 0.7104], ["O", 0.4049, 0.7369, 0.7127], ["O", 0.0948, 0.5201, 0.8945], ["O", 0.5666, 0.5829, 0.8175], ["O", 0.1569, 0.8756, 0.8154]]}, "definitions": "The barrier for holes is the channel's valence edge less the insulator's, and that for electrons is the insulator's conduction edge less the channel's. By our own rule, the glass's valence edge passes over one filled level for every 20 anions, which in oxides usually puts it 0.2 to 0.7 eV under the highest, and with nitrogen can put it further. Its conduction edge passes over up to as many empty levels that are spread over fewer than ten atoms.", "run_times": ["r²SCAN and HSE06 on the channel's crystal (4 atoms): 11 s on 16 vCPUs (Intel Xeon).", "melt, quench and vibrations of the glass with PET-MAD, 6 runs (98 atoms): 853 to 956 s each on 4 vCPUs (Intel Xeon).", "r²SCAN relaxation of the glass in the DFT code, 6 runs (98 atoms): 169 to 1,075 s each on 16 vCPUs (AMD EPYC, Intel Xeon).", "levels of the glass in the DFT code, once with HSE06 and twice with dielectric-dependent PBE0, 6 runs (98 atoms): 490 to 875 s each on 16 vCPUs (AMD EPYC, Intel Xeon).", "melt and quench of the insulator on the channel with PET-MAD, 10 runs (275 atoms): 776 to 3,564 s each on 16 vCPUs (AMD EPYC, Intel Xeon).", "r²SCAN relaxation of the stack in the DFT code, 10 runs (365 atoms): 426 to 1,045 s each on 16 vCPUs (AMD EPYC, Intel Xeon)."]}